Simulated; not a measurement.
{"formula": "Sr2Au4Ga3Bi", "space_group": "P-4m2", "property": "relaxed structure and formation energy", "method": {"name": "r²SCAN", "program": "dft", "known_error": "On alloys and other crystals with few anions or none in our tests, it missed measured formation enthalpies by 0.05 eV per atom and volumes by 1.5% on average. Its competing phases and elements may have used any of our builds. Put on one zero, their energies agreed within 0.13 meV per atom in nine of ten, but about one magnetic run in fifty ended in another state."}, "notes": ["A learned potential took the relaxation's first steps, and DFT finished it. No distortion of lower symmetry was looked for, except any that an order of spins or orbitals brings, so the crystal may be unstable against one.", "The values with spin–orbit coupling rest on a further run, with no atom moved. All the others leave it out.", "The hull is built from a list of measured and predicted phases of these elements, in the same method. Most of those were relaxed by a learned potential and then loosely by DFT, which in a few left the potential's cell as it was.", "In our tests the cohesive energies of 22 transition metals missed by 0.4 eV per atom on average, and a compound carries its elements' errors in proportion.", "Without spin–orbit coupling, which lowers free atoms of Tl, Pb, Bi and Po, the cohesive energy is too high.", "The states at the Fermi level are averaged over about 0.1 eV.", "A label such as Au1 counts that element's sites, in the structure's order.", "Our list of phases has no other structure of this formula, so none was compared."], "structure": {"cell": {"a": 4.57, "c": 11.044}, "sites": [["Sr", "2g", 0, 0.5, 0.2362], ["Au", "1a", 0, 0, 0], ["Au", "1b", 0.5, 0.5, 0], ["Au", "2g", 0, 0.5, 0.6587], ["Ga", "1c", 0.5, 0.5, 0.5], ["Ga", "2g", 0, 0.5, 0.8861], ["Bi", "1d", 0, 0, 0.5]], "relaxed_in": "r²SCAN", "before_relaxation": {"source": "a calculated one from the Alexandria database", "space_group": "P-4m2", "cell": {"a": 4.621, "c": 11.158}, "sites": [["Sr", "2g", 0, 0.5, 0.2352], ["Au", "1a", 0, 0, 0], ["Au", "1b", 0.5, 0.5, 0], ["Au", "2g", 0, 0.5, 0.6582], ["Ga", "1c", 0.5, 0.5, 0.5], ["Ga", "2g", 0, 0.5, 0.8855], ["Bi", "1d", 0, 0, 0.5]]}}, "values": {"formation_energy_eV_per_atom": -0.579, "energy_above_hull_meV_per_atom": 46, "cohesive_energy_eV_per_atom": 3.39, "band_gap_eV": 0.0, "states_at_fermi_level_per_eV_per_atom": 0.44, "unenhanced_sommerfeld_coefficient_mJ_per_K2_per_mol_of_atoms": 1.05, "density_g_per_cm3": 9.94, "volume_Å3_per_atom": 23.07, "magnetic_order": "none", "formation_energy_with_spin_orbit_eV_per_atom": -0.58, "band_gap_with_spin_orbit_eV": 0.0, "states_at_fermi_level_with_spin_orbit_per_eV_per_atom": 0.45, "dimensions_of_bonding": 3, "is_polar": false, "nearest_neighbours_Å": {"Au–Ga": 2.51, "Au–Bi": 2.88, "Sr–Au": 3.43}, "neighbours": {"Sr": "8 Au (4 at 3.43 and 4 at 3.47 Å), 6 Ga (4 at 3.50 and 2 at 3.70 Å) and 2 Bi at 3.70 Å", "Au1 and Au2": "4 Ga at 2.61 Å, 4 Au at 3.23 Å and 4 Sr at 3.47 Å", "Au3": "3 Ga (1 at 2.51 and 2 at 2.88 Å), 2 Bi at 2.88 Å and 4 Sr at 3.43 Å", "Ga1": "4 Au at 2.88 Å, 4 Bi at 3.23 Å and 4 Sr at 3.70 Å [distorted cuboctahedron]", "Ga2": "5 Au (1 at 2.51 and 4 at 2.61 Å) and 4 Sr at 3.50 Å", "Bi": "4 Au at 2.88 Å, 4 Ga at 3.23 Å and 4 Sr at 3.70 Å [distorted cuboctahedron]"}, "lowest_mixture_of_other_formulas": [{"formula": "SrAu3Ga3", "space_group": "Pmmn", "share_of_atoms": 0.7, "formation_energy_eV_per_atom": -0.53, "structure_is_by_analogy": true}, {"formula": "SrAuBi", "space_group": "P6_3/mmc", "share_of_atoms": 0.3, "formation_energy_eV_per_atom": -0.846}], "energy_above_that_mixture_meV_per_atom": 46}, "notes_on_the_results": {"notes": ["The formation energy is relative to fcc Sr (ferromagnetic in r²SCAN, unlike the real metal; the moments lower that metal by about 8 meV per Sr atom), fcc Au, α-Ga and rhombohedral Bi.", "No lower state came from starting with parallel spins."]}, "run_times": {"relaxation_and_ground_state": ["The learned potential PET-MAD, first guess at the structure, which DFT may not use (10 atoms): 13 s on 4 vCPUs (Intel Xeon).", "r²SCAN single point, 5 runs (10 atoms): from 10 s (144 k-points, light settings) to 23 s (384 k-points) on 4 vCPUs (AMD EPYC), summing to 88 s.", "r²SCAN relaxation, 2 runs (10 atoms): 15 s (192 k-points, 6 steps) and 16 s (384 k-points, 4 steps) on 16 vCPUs (AMD EPYC).", "r²SCAN single point with band energies (10 atoms, 196 k-points, bands at 111 k-points): 18 s on 16 vCPUs (AMD EPYC).", "r²SCAN single point with density of states (10 atoms, 147 k-points, 1,176-point k-mesh for the density of states): 17 s on 16 vCPUs (AMD EPYC).", "r²SCAN+SOC single point with density of states (10 atoms, 147 k-points, 1,176-point k-mesh for the density of states): 47 s on 16 vCPUs (AMD EPYC).", "Together these used 37 vCPU-minutes."]}}